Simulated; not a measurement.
{"formula": "K2Mn3F8", "space_group": "C2/m", "property": "Bader charges", "method": {"name": "r²SCAN+U (U = 1.7 eV on Mn), with Bader's analysis of the density", "program": "our DFT code", "known_error": "In our tests on over 100 crystals, our DFT code's and VASP's mean charges of an element differed by 0.01 e in the median, and by about 0.3 e at most, in perchlorates, where our DFT code's match a calculation with all the electrons."}, "notes": ["A Bader charge is not an oxidation state: in a salt it's usually smaller, and in an alloy it also counts how the atoms share the space.", "Our own script averages the atoms' charges, and gives any maximum of the density on a bond between two like atoms of a non-metal or metalloid to those atoms.", "The remaining notes are on the crystal's structure and ground state.", "In our tests on five chlorides and bromides, the gap in r²SCAN with a U was up to 1.5 eV too narrow. We have tested no fluoride, whose gap may be several eV too narrow.", "r²SCAN+U can choose the wrong magnetic order, or give one to a crystal that really has none."], "caution": "The crystal's structure or ground state is in some doubt; see the notes after the results.", "values": {"mean_charges_e": {"K": 0.91, "Mn": 1.63, "F": -0.84}, "mean_basin_volumes_Å3": {"K": 20.0, "Mn": 10.4, "F": 16.6}}, "structure": {"cell": {"a": 12.371, "b": 6.632, "c": 5.585, "beta": 110.02}, "sites": [["K", "4i", 0.2777, 0, 0.8362], ["Mn", "2a", 0, 0, 0], ["Mn", "4h", 0, 0.2597, 0.5], ["F", "4i", 0.0921, 0, 0.4069], ["F", "4i", 0.3966, 0, 0.5348], ["F", "8j", 0.0976, 0.2159, 0.8861]], "relaxed_in": "r²SCAN+U (U = 1.7 eV on Mn)", "starting_structure": "a calculated one from the Alexandria database"}, "ground_state": {"method": "r²SCAN+U", "program": "our DFT code", "energy_above_hull_meV_per_atom": 49, "magnetic_order": "ferromagnetic", "kind_of_order_is_decided_in_this_method": false}, "notes_on_the_results": {"notes": ["The basins leave out 5% of the cell, where the density is under 0.001 electrons per bohr³.", "The remaining notes are on the crystal's structure and ground state.", "The magnetic order is undecided, since the lowest states are too close to rank with confidence.", "The gap depends on the order: in r²SCAN+U and on the same k-points, another state, with opposed spins and no net moment, has a gap that is 0.23 eV wider."]}, "run_times": {"this_property": ["Our DFT code, r²SCAN+U single point with Bader charges (13 atoms, 192 k-points, spin-polarised): 45 s on 16 vCPUs (Intel Xeon)."]}}